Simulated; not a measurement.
{"material": "GaN with Sc on 16.7% of the cation sites, with the dopants in quasi-random arrangement 3, stress-free", "wanted": "its permittivity, stiffness and piezoelectric constants", "series": ["GaN with 8 Sc on cation sites, in a cell of 48 formula units, stress-free: the dopants' arrangement changes", "GaN with n Sc on cation sites, in a cell of 48 formula units, with the dopants in quasi-random arrangement 3, stress-free: the number n changes"], "method": "Plane-wave PAW DFT in our DFT code, at 0 K, in a neutral periodic cell of 48 formula units, Ga40Sc8N48, with a smooth cutoff centred at 570 eV (510 in HSE06). Structures were searched with the learned potential PET-MAD, and relaxed on the forces of r²SCAN+rVV10. The cations are in one fixed quasi-random arrangement. The cell's a and c are relaxed, and it keeps its hexagonal shape. Values in r²SCAN, PBEsol, LDA and HSE06 are each relaxed again in that functional, on its own lattice. Gaps are between the last filled and the first empty level on four k-points that include Γ, after a search for lower electronic states. Optical permittivities and Born charges are by perturbation theory, on k-points that our DFT code refines. The ions' harmonic response, the stiffness and the Berry phases are by finite differences on a shifted 2×2×2 k-mesh, and in HSE06 on those four points.", "definitions": "Permittivities are relative and at fixed strain, stiffnesses are at fixed field, and piezoelectric constants are the proper ones. All are those of one domain, with no part from moving walls, hopping defects or a change of phase. Axis 3 is c, from a cation to the anion that it bonds along c, and the tensors are averaged about it. d33f = e33/C33 and e31f = e31 − e33·C13/C33 are a clamped film's, kt² = e33²/(e33² + ε₀·ε33·C33), and the sound speed is the longitudinal one at open circuit. The effective polar frequency is that at which one vibration with all the Born charges' strength would give the ions' part of the permittivity. The shifts are means along axis 3, for a field or a strain along it, and linearity is tested only there. Coordinations are Hoppe's effective ones.", "known_errors": ["Mean errors of r²SCAN+rVV10 against measurements at room temperature, with marks that were set beforehand: undoped wurtzites' stiffness, 5% on 15 values (mark 10%); undoped wurtzites' piezoelectric constants, 17% on 6 values (mark 20%); undoped wurtzites' static permittivity, 8% on 5 values (mark 15%); d33 in wurtzite alloys other than AlScN, 57% on 4 values (mark 30%), which misses; their gain in d33, 37% on 6 changes with doping (mark 50%); wurtzites' optical permittivity, 12% on 11 values (mark 10%) and 37% on 5 changes with doping (mark 50%), which misses.", "For GaN alone, the sizes were off by these amounts: static permittivity +0 to +1% (2 values); stiffness −2 to +5% (5 values); optical permittivity +1% (1 value).", "Most alloys' measured values are films' or resonators', and laboratories differ by up to about half, so that error may not all be the method's. Strained films, GaN's piezoelectric constants and hosts other than AlN, GaN and ZnO weren't checked against measurements.", "Against denser k-meshes, in three alloys, the semilocal permittivities, stiffnesses and e33 moved by 0.2% at most, and the shears' e by under 2%.", "In 8 polar cells VASP, along our DFT code's patterns of shifts, differed on average by 12.6% in the ions' part of ε33, 1.2% in e33 and 0.3% in C33.", "In 12 nitride alloys, the standard deviation between two or three quasi-random arrangements was 0 to 8% in e33, 1 to 12% in d33f and 0 to 5% in ε33."], "phases": {"wurtzite": {"static_permittivity_33": {"r²SCAN+rVV10": 11.55, "r²SCAN": 11.64, "PBEsol": 12.22, "LDA": 11.79, "HSE06": 11.25}, "static_permittivity_11": {"r²SCAN+rVV10": 10.15, "r²SCAN": 10.22, "PBEsol": 10.74, "LDA": 10.39, "HSE06": 9.83}, "optical_permittivity_33": {"r²SCAN+rVV10": 5.74, "r²SCAN": 5.72, "PBEsol": 6.24, "LDA": 6.09, "HSE06": 5.37}, "optical_permittivity_11": {"r²SCAN+rVV10": 5.6, "r²SCAN": 5.59, "PBEsol": 6.07, "LDA": 5.93, "HSE06": 5.25}, "e33_C_per_m2": {"r²SCAN+rVV10": 1.14, "r²SCAN": 1.06, "PBEsol": 1.09, "LDA": 1.16, "HSE06": 1.1}, "e31_C_per_m2": {"r²SCAN+rVV10": -0.48, "r²SCAN": -0.45, "PBEsol": -0.47, "LDA": -0.51, "HSE06": -0.46}, "e15_C_per_m2": {"r²SCAN+rVV10": -0.3, "r²SCAN": -0.27, "PBEsol": -0.28, "LDA": -0.31, "HSE06": -0.28}, "d33_pm_per_V": {"r²SCAN+rVV10": 5.4, "r²SCAN": 5.0, "PBEsol": 5.4, "LDA": 5.5, "HSE06": 5.1}, "d31_pm_per_V": {"r²SCAN+rVV10": -2.4, "r²SCAN": -2.2, "PBEsol": -2.5, "LDA": -2.5, "HSE06": -2.2}, "d15_pm_per_V": {"r²SCAN+rVV10": -3.5, "r²SCAN": -3.2, "PBEsol": -3.6, "LDA": -3.8, "HSE06": -3.2}, "d33f_pm_per_V": {"r²SCAN+rVV10": 3.59, "r²SCAN": 3.39, "PBEsol": 3.64, "LDA": 3.65, "HSE06": 3.48}, "e31f_C_per_m2": {"r²SCAN+rVV10": -0.9, "r²SCAN": -0.82, "PBEsol": -0.87, "LDA": -0.94, "HSE06": -0.85}, "thickness_coupling_kt2_percent": {"r²SCAN+rVV10": 3.8, "r²SCAN": 3.4, "PBEsol": 3.5, "LDA": 3.9, "HSE06": 3.7}, "C33_GPa": {"r²SCAN+rVV10": 316, "r²SCAN": 314, "PBEsol": 300, "LDA": 319, "HSE06": 317}, "C11_GPa": {"r²SCAN+rVV10": 318, "r²SCAN": 315, "PBEsol": 301, "LDA": 319, "HSE06": 322}, "C12_GPa": {"r²SCAN+rVV10": 139, "r²SCAN": 135, "PBEsol": 132, "LDA": 142, "HSE06": 136}, "C13_GPa": {"r²SCAN+rVV10": 115, "r²SCAN": 111, "PBEsol": 110, "LDA": 119, "HSE06": 113}, "C44_GPa": {"r²SCAN+rVV10": 84, "r²SCAN": 84, "PBEsol": 79, "LDA": 82, "HSE06": 88}, "sound_speed_along_c_km_per_s": {"r²SCAN+rVV10": 7.65, "r²SCAN": 7.64, "PBEsol": 7.46, "LDA": 7.59, "HSE06": 7.69}, "gap_eV": {"r²SCAN+rVV10": 2.7, "r²SCAN": 2.69, "PBEsol": 2.24, "LDA": 2.47, "HSE06": 3.5}, "lattice_constants_A": {"r²SCAN+rVV10": [3.234, 5.202], "r²SCAN": [3.241, 5.214], "PBEsol": [3.237, 5.209], "LDA": [3.207, 5.163], "HSE06": [3.241, 5.206]}, "what_explains_them_in_r²SCAN+rVV10": {"c_over_a": 1.609, "mean_u": 0.38, "least_and_most_buckling_of_a_column_A": [0.49, 0.66], "volume_per_cation_site_A3": 23.55, "density_g_per_cm3": 5.612, "by_element": {"Ga": {"coordination": 4.0, "bond_A": 1.953, "bader_charge_e": 1.65, "born_charge_11_33_e": [2.67, 2.79], "shift_against_N_pm_per_MV_per_cm": 0.25, "shift_against_N_pm_per_percent_of_strain": 0.82}, "Sc": {"coordination": 4.0, "bond_A": 2.065, "bader_charge_e": 1.89, "born_charge_11_33_e": [3.02, 3.23], "shift_against_N_pm_per_MV_per_cm": 0.33, "shift_against_N_pm_per_percent_of_strain": 2.11}, "N": {"coordination": 3.9, "bond_A": 1.967, "bader_charge_e": -1.69, "born_charge_11_33_e": [-2.73, -2.86]}}, "effective_polar_frequency_11_33_per_cm": [547, 507], "ions'_part_of_the_permittivity_33": {"linear": 5.81, "between fields of ±1 MV/cm": 5.81}, "with_the_ions_clamped": {"e33_C_per_m2": -0.89, "C33_GPa": 409}, "ions'_part_of_e33_C_per_m2": {"linear": 2.03, "between strains of ±0.5%": 2.03}}}}, "changes": {"from": "GaN with Sc on 16.7% of the cation sites, stress-free", "the wurtzite phase's static permittivity along c": {"r²SCAN+rVV10": -0.15, "r²SCAN": -0.14, "PBEsol": -0.15, "LDA": -0.15, "HSE06": -0.14, "methods_agree_on_the_sign": "yes"}, "the wurtzite phase's e33, in C/m²": {"r²SCAN+rVV10": -0.07, "r²SCAN": -0.07, "PBEsol": -0.07, "LDA": -0.08, "HSE06": -0.07, "methods_agree_on_the_sign": "yes"}, "the wurtzite phase's d33 with its plane clamped, in pm/V": {"r²SCAN+rVV10": -0.3, "r²SCAN": -0.28, "PBEsol": -0.31, "LDA": -0.33, "HSE06": -0.26, "methods_agree_on_the_sign": "yes"}, "the wurtzite phase's thickness coupling kt², in %": {"r²SCAN+rVV10": -0.5, "r²SCAN": -0.4, "PBEsol": -0.5, "LDA": -0.6, "HSE06": -0.5, "methods_agree_on_the_sign": "yes"}, "the wurtzite phase's C33, in GPa": {"r²SCAN+rVV10": 6, "r²SCAN": 5, "PBEsol": 6, "LDA": 7, "HSE06": 5, "methods_agree_on_the_sign": "yes"}}, "r²SCAN+rVV10_structure_of_the_wurtzite_phase": {"cell_A": [[9.701, 0.0, 0.0], [0.0, 11.202, 0.0], [0.0, 0.0, 10.403]], "fractional_positions": {"Ga": "0.9990 0.9999 0.9986; 0.1637 0.2489 0.0005; 0.9984 0.1661 0.2503; 0.1654 0.4124 0.2502; 0.9987 0.9988 0.5019; 0.1645 0.2524 0.5000; 0.0008 0.1659 0.7502; 0.1654 0.4148 0.7502; 0.0037 0.5006 0.9985; 0.1617 0.7482 0.9969; 0.9997 0.6655 0.2510; 0.9998 0.4997 0.5028; 0.1623 0.7479 0.5044; 0.9995 0.6658 0.7504; 0.1665 0.9173 0.7541; 0.3331 0.0059 0.0009; 0.4975 0.2558 0.9984; 0.3334 0.1742 0.2482; 0.4972 0.4174 0.2498; 0.5006 0.2548 0.5026; 0.3323 0.1690 0.7526; 0.4994 0.4176 0.7500; 0.3286 0.4934 0.9990; 0.5046 0.9183 0.2510; 0.3302 0.4968 0.5020; 0.3291 0.6632 0.7523; 0.4975 0.9187 0.7517; 0.8370 0.2524 0.9971; 0.6716 0.0021 0.5054; 0.8361 0.2498 0.5056; 0.6666 0.1708 0.7497; 0.8345 0.4171 0.7517; 0.6664 0.4991 0.9978; 0.8395 0.7461 0.0007; 0.6683 0.6676 0.2496; 0.8323 0.9131 0.2517; 0.6700 0.4976 0.5023; 0.8369 0.7484 0.4991; 0.6718 0.6645 0.7512; 0.8374 0.9134 0.7486", "Sc": "0.1633 0.9192 0.2428; 0.3325 0.0056 0.4977; 0.5001 0.7477 0.9926; 0.3284 0.6608 0.2471; 0.5035 0.7474 0.5012; 0.6712 0.0017 0.9917; 0.6665 0.1652 0.2507; 0.8336 0.4208 0.2472", "N": "0.9870 0.0046 0.1855; 0.1629 0.2473 0.1888; 0.0000 0.1652 0.4402; 0.1634 0.4165 0.4394; 0.0009 0.0000 0.6902; 0.1658 0.2495 0.6886; 0.0000 0.1651 0.9375; 0.1639 0.4123 0.9374; 0.0102 0.5037 0.1857; 0.1567 0.7472 0.1823; 0.0001 0.6643 0.4400; 0.1589 0.9115 0.4420; 0.0006 0.4999 0.6908; 0.1654 0.7506 0.6934; 0.0007 0.6640 0.9367; 0.1676 0.9179 0.9446; 0.3438 0.0082 0.1906; 0.4949 0.2560 0.1853; 0.3335 0.1812 0.4357; 0.5012 0.4198 0.4399; 0.3316 0.0021 0.6970; 0.4985 0.2513 0.6906; 0.3316 0.1709 0.9402; 0.4985 0.4200 0.9367; 0.3299 0.4867 0.1855; 0.5042 0.7533 0.1955; 0.3243 0.6618 0.4463; 0.5100 0.9220 0.4393; 0.3317 0.4978 0.6901; 0.5000 0.7483 0.7043; 0.3215 0.6583 0.9408; 0.4913 0.9228 0.9369; 0.6699 0.9916 0.1898; 0.8402 0.2489 0.1836; 0.6683 0.1689 0.4513; 0.8354 0.4141 0.4474; 0.6684 0.0002 0.6961; 0.8355 0.2505 0.6932; 0.6663 0.1800 0.9377; 0.8359 0.4182 0.9413; 0.6551 0.5053 0.1846; 0.8352 0.7475 0.1898; 0.6787 0.6599 0.4372; 0.8339 0.9158 0.4416; 0.6670 0.4988 0.6905; 0.8347 0.7486 0.6868; 0.6796 0.6617 0.9368; 0.8450 0.9081 0.9343"}}, "run_times": ["one phase's search with PET-MAD, and its r²SCAN+rVV10 relaxations in our DFT code, 2 runs (96 atoms): 132 to 172 s each on 8 vCPUs (AMD EPYC).", "r²SCAN+rVV10 relaxations and responses to fields and strains, for 1 phase, in our DFT code (96 atoms): 130 s on one H200.", "the phases relaxed again in r²SCAN, in our DFT code, with steps from PET-MAD (96 atoms): 103 s on 8 vCPUs (AMD EPYC).", "r²SCAN relaxations and responses to fields and strains, for 1 phase, in our DFT code (96 atoms): 78 s on one H200.", "the phases relaxed again in PBEsol, in our DFT code, with steps from PET-MAD (96 atoms): 44 s on 8 vCPUs (AMD EPYC).", "PBEsol relaxations and responses to fields and strains, for 1 phase, in our DFT code (96 atoms): 60 s on one H200.", "the phases relaxed again in LDA, in our DFT code, with steps from PET-MAD (96 atoms): 39 s on 8 vCPUs (AMD EPYC).", "LDA relaxations and responses to fields and strains, for 1 phase, in our DFT code (96 atoms): 77 s on one H200.", "HSE06 relaxations and responses to fields and strains, for 1 phase, in our DFT code (96 atoms): 213 s on one H200."]}